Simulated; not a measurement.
{"formula": "La2ScCu2", "space_group": "P4/mbm", "property": "Bader charges", "method": {"name": "r²SCAN, with Bader's analysis of the density", "program": "our DFT code", "known_error": "In our tests on over 100 crystals, our DFT code's and VASP's mean charges of an element differed by 0.01 e in the median, and by about 0.3 e at most, in perchlorates, where our DFT code's match a calculation with all the electrons."}, "notes": ["A Bader charge is not an oxidation state: in a salt it's usually smaller, and in an alloy it also counts how the atoms share the space.", "Our own script averages the atoms' charges, and gives any maximum of the density on a bond between two like atoms of a non-metal or metalloid to those atoms.", "Electrons between the atoms, as in an electride, count as an atom's unless the density has a maximum there."], "structure": {"cell": {"a": 7.974, "c": 3.864}, "sites": [["La", "4g", 0.1787, 0.6787, 0], ["Sc", "2b", 0, 0, 0.5], ["Cu", "4h", 0.3823, 0.8823, 0.5]], "relaxed_in": "r²SCAN", "starting_structure": "a calculated one from the Alexandria database"}, "values": {"mean_charges_e": {"La": 1.04, "Sc": 0.67, "Cu": -1.37}, "mean_basin_volumes_Å3": {"La": 25.5, "Sc": 21.4, "Cu": 25.2}}, "ground_state": {"method": "r²SCAN", "program": "our DFT code", "energy_above_hull_meV_per_atom": 97, "magnetic_order": "none"}, "run_times": {"this_property": ["Our DFT code, r²SCAN single point with Bader charges (10 atoms, 350 k-points): 31 s on 4 vCPUs (AMD EPYC)."]}}